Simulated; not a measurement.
{"formula": "Zn2SnSiAs4", "space_group": "I-42m", "property": "surface energy and band edges", "of": {"face": "(1 1 0)", "terminations": ["As, with 2 Zn at 0.16 Å beneath it as cut", "SnSiAs2, with As at 1.85 Å beneath it as cut"]}, "method": {"name": "r²SCAN on a slab, with HSE06 for the band edges that are marked so", "program": "dft", "known_error": "We haven't tested such a face's values against measurement."}, "notes": ["The surface stress is rough: in our test on one face of a metal, it went from 0.8 to 1.9 N/m with the mesh and the thickness.", "The cut breaks 4.3 Zn–As (2.44 Å), 2.2 Si–As (2.38 Å) and 2.2 Sn–As (2.64 Å) bonds per nm², for the two new faces together.", "The slab's two sides differ, so its energy and stress are their means, and any pair of numbers is in the order of the terminations.", "The slab is bare and stoichiometric. A learned potential (PET-OMat) chose its cut and starting positions, from which r²SCAN relaxed it, with its middle held. A reconstruction may have been missed.", "The values leave out spin–orbit coupling."], "caution": "Some of these results are doubtful; see the notes after them.", "structure": {"cell": {"a": 5.702, "c": 11.432}, "sites": [["Zn", "4d", 0, 0.5, 0.25], ["Sn", "2a", 0, 0, 0], ["Si", "2b", 0, 0, 0.5], ["As", "8i", 0.2297, 0.2297, 0.3697]], "relaxed_in": "r²SCAN", "starting_structure": "a calculated one from the Alexandria database", "slab": {"atoms": 40, "thickness_A": 20.2, "surface_cell": {"a": 7.0, "b": 7.0, "gamma": 109.6}}}, "values": {"mean_surface_energy_J_per_m2": 0.81, "ionisation_energy_eV": null, "electron_affinity_eV": null, "mean_tensile_surface_stress_averaged_over_directions_N_per_m": 0.7, "outer_atoms_move_out_from_slab_middle_A": [{"As": 0.13}, {"Si": -0.48, "Sn": -0.1, "As": 0.28}]}, "ground_state": {"method": "r²SCAN", "program": "dft", "energy_above_hull_meV_per_atom": 15, "magnetic_order": "none"}, "notes_on_the_results": {"notes": ["Once relaxed, the slab seems to have an electric field inside, which tilts its levels from one face to the other. So its levels are unreliable, and aren't given as values.", "The slab has no gap, because its faces have states of their own or charge passes between them. Moments or a larger reconstruction could open a gap and lower the energy.", "Another cut of this face gives 0.9 J/m².", "The remaining notes are on the crystal's structure and ground state.", "In r²SCAN, a gap as narrow as this crystal's is often half the real one, or less."]}, "run_times": {"this_property": ["The learned potential PET-OMat, first guess at the structure, which DFT may not use (8 atoms): 9 s on 4 vCPUs (Intel Xeon).", "The learned potential PET-OMat, screening and relaxations of candidate slabs, 3 runs (at most 128 atoms): from 44 s (1 face) to 5.8 min (13 faces) on 16 vCPUs (AMD EPYC), summing to 7.5 min.", "r²SCAN relaxation in a fixed cell, 11 runs (cell with vacuum): from 14 s (24 atoms, 16 k-points, 4 steps) to 85 s (24 atoms, 16 k-points, 15 steps) on 16 vCPUs, summing to 9.0 min.", "r²SCAN single point, 11 runs: from 13 s (8 atoms, 150 k-points) to 2.0 min (8 atoms, 1,040 k-points) on 4 vCPUs (AMD EPYC), summing to 7.3 min.", "r²SCAN single point, 14 runs (cell with vacuum): from 11 s (32 atoms, 25 k-points) to 86 s (32 atoms, 80 k-points) on 16 vCPUs (AMD EPYC), summing to 9.5 min.", "r²SCAN single point with band energies, 4 runs (cell with vacuum): from 32 s (32 atoms, 25 k-points, bands at 28 k-points) to 2.4 min (64 atoms, 15 k-points, bands at 18 k-points) on 16 vCPUs (AMD EPYC), summing to 5.8 min.", "r²SCAN single point with band energies, 2 runs (8 atoms, bands at 1 k-point): 7 s (75 k-points) and 11 s (5×5×5 k-mesh) on 4 vCPUs (AMD EPYC).", "HSE06 single point with band energies (8 atoms, 75 k-points, bands at 2 k-points): 17 s on 16 vCPUs (AMD EPYC).", "HSE06 single point, 5 runs (cell with vacuum): from 54 s (24 atoms, 9 k-points) to 2.8 min (48 atoms, 6 k-points) on 16 vCPUs (AMD EPYC), summing to 7.0 min.", "Together these used 11 vCPU-hours.", "These runs were for 5 cuts of its faces together."]}}